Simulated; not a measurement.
{"formula": "La3GaO6", "space_group": "Cmc2_1", "property": "point defect", "of": {"defect": "Mg on La's site", "site": ["La", "8b", 0.1937, 0.3929, 0.0375]}, "method": {"name": "HSE06 supercell at one k-point, with the atoms held where r²SCAN left them after a search in PBEsol, and corrected for its size", "program": "VASP 6.6.1, with our DFT code for the band gap and the permittivities, and pydefect 0.10.1 for the correction", "known_error": "Only two deep acceptors' levels were checked, which were 0.06 and 0.13 eV deeper than measured."}, "notes": ["This Mg has no valence electron left to give once the defect's charge is −1, so at +1 the further holes are on the host's atoms. Only the nearest neighbours are listed, so longer bonds may be left out.", "The remaining notes are on the crystal's structure and ground state.", "The gap in r²SCAN is typically 20 to 30% too narrow, by our tests."], "caution": "Some of these results are doubtful; see the notes after them.", "structure": {"cell": {"a": 9.404, "b": 11.829, "c": 5.684}, "sites": [["La", "4a", 0, 0.1053, 0], ["La", "8b", 0.1937, 0.3929, 0.0375], ["Ga", "4a", 0, 0.3085, 0.5752], ["O", "4a", 0, 0.286, 0.2537], ["O", "4a", 0, 0.4547, 0.6992], ["O", "8b", 0.1516, 0.2402, 0.7365], ["O", "8b", 0.159, 0.0114, 0.2719]], "relaxed_in": "r²SCAN", "starting_structure": "a calculated one from the Materials Project"}, "values": {"host_band_gap_eV": 5.48, "stable_charges": [1, -1], "further_charges_may_be_stable": true, "transition_levels": [{"charges": "+1/-1", "above_valence_band_eV": 1.53, "below_conduction_band_eV": 3.95}]}, "ground_state": {"method": "r²SCAN", "program": "our DFT code", "energy_above_hull_meV_per_atom": 0, "magnetic_order": "none"}, "notes_on_the_results": {"notes": ["Charges from +3 to −1 were calculated, in a supercell of 60 atoms whose images lie 9.5 Å apart. There, at one mean-value k-point, away from Γ, VASP relaxed 17 defect structures with PBEsol, and then, with r²SCAN, the best at each charge that the defect held. A relaxation stops, often at its first step in the second functional, once it is predicted to gain under 4 meV more in the first or 8 meV in the second, and that gain is counted. One that runs out of steps may have up to 50 meV left. The size correction (after Kumagai and Oba) uses a static permittivity of 16.4 to 18.5 by axis. Of two sites it is on the one that is lowest at a charge of −1, by 0.63 eV in PBEsol. Its other charges were started only there, and on another site its levels may differ.", "VASP then ran HSE06 on four of the defect's structures and on the perfect cell, with the atoms held. Those are the states that were stable in r²SCAN or might become so, and the hybrid hasn't tested any other charge. The valence-band top is the perfect cell's highest level, moved by r²SCAN's step from its k-point to the true top, and the gap of 5.5 eV is HSE06's by our DFT code.", "A charge of +2 isn't counted, since in r²SCAN the last carrier at +2 lies on the host, and is repelled by the defect.", "As the Fermi level rises through the gap, the defect's charge seems to go from +2 to +1, then −1. (+2/+1) isn't settled, and came out 0.39 eV above the valence-band top and 5.09 eV below the conduction-band bottom. (+1/−1) lies 1.53 eV above the valence-band top and 3.95 eV below the conduction-band bottom. It takes more than one electron at once (negative U), and there the charge 0 lies 0.39 eV higher.", "Counting from the valence-band top, the study from r²SCAN's energies, in the same gap, has (+2/+1) at 0.56 eV; (+1/−1) at 1.42 eV. Not all of that study's levels are settled.", "At a charge of −1, it has 5 O at 2.01 to 2.53 Å, where La had 7 O at 2.34 to 2.75 Å (of which 2 O are now 3.36 to 3.54 Å away), and lies 0.6 Å off the site. At a charge of +1, it has 5 O at 1.97 to 2.38 Å, where La had 7 O at 2.34 to 2.75 Å (of which 2 O are now 3.33 to 3.53 Å away), and lies 0.7 Å off the site, and one O atom has moved 1.0 Å towards the defect's site, and two O have formed a bond of 1.52 Å. At a charge of +2, with one unpaired electron and 89% of the atoms' spin on two O, it has 5 O at 1.95 to 2.33 Å, where La had 7 O at 2.34 to 2.75 Å (of which 2 O are now 3.29 to 3.53 Å away), and lies 0.8 Å off the site, and one O atom has moved 1.0 Å towards the defect's site, and two O have formed a bond of 1.39 Å.", "At a charge of +2, HSE06 leaves a force of 2.1 eV/Å, net of any in the perfect cell, on an atom, so that state might gain up to some tenths of an eV by relaxing.", "Much of the conduction-band bottom lies on La, whose 4f levels r²SCAN misplaces, so the defect's levels are less sure than usual.", "HSE06 often makes so wide a gap too narrow, by a few tenths of an eV or, in the widest, by over 2 eV, so levels may lie further from one edge or both than is given, and one just inside the true gap may be missed."]}, "run_times": {"this_property": ["Our DFT code, r²SCAN single point (20 atoms, 32 k-points): 17 s on 4 vCPUs (AMD EPYC).", "Our DFT code, HSE06 single point with band energies (20 atoms, 16 k-points, bands at 1 k-point): 1.8 min on 16 vCPUs (AMD EPYC).", "Our DFT code, r²SCAN single point with band energies (20 atoms, 54 k-points, bands at 4 k-points): 24 s on 4 vCPUs (AMD EPYC).", "Our DFT code, r²SCAN DFPT Γ-point phonons, permittivity and Born charges with their ground state (20 atoms, 32 k-points, further k-points of its own for the field's response): 55 s on 16 vCPUs (AMD EPYC).", "pydefect, finite-size charge corrections, 21 runs: 2 to 3 s each on 4 vCPUs, summing to 43 s.", "Its runs, timed or not, include those on the perfect crystal, and the semilocal search for the defect's structures."]}}